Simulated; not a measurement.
{"material": "amorphous SiO₂/largely crystalline HfO₂ with an oxide layer of 75% V and 25% Ca", "family": "dipole layers between amorphous silica and largely crystalline hafnia", "design": {"dopant": "Ca", "codopant": "V", "share": 75}, "added_cations_1e14_per_cm2": {"Ca": 1.81, "V": 5.44}, "method": "Learned potentials made this structure. NEP89 quenched the two films, and PET-MAD relaxed them, and then, with every mass set to 25 u, melted the middle of the stack at 5000 K, held it at 3200 K for 4.5 ps, cooled it to 1400 K in 9 ps and then to 100 K, and relaxed it. r²SCAN at 500 eV (PAW, Γ point, dipole correction) then relaxed it for up to 12 steps, towards 0.12 eV/Å. Atoms tagged 0 stayed where the potentials put them, and those tagged 2 moved as one body. The undoped stacks' and crystalline oxides' values were calculated beforehand in the DFT code, with the same PAW files. A threshold shift is the vacuum step of a blank, which is the same stack with a layer of HfO₂, less this stack's.", "check_against_measurements": "This method missed its check: for six elements, differences between mean shifts were 0.32 V off, where 0.25 was allowed and predicting no change gives 0.44. That supports a large change's direction, and not its size. The other quantities are unchecked. No measured shift was compared for Ca. No measured shift was compared for V.", "limits": "There is no silicon channel, gate metal or fixed charge, and the layer was put at the interface by hand. The potentials have no explicit long-range electrostatics. PET-MAD's energies favour large dipoles more than r²SCAN's do, so it probably exaggerates differences between layers. The slab's free faces can set its gap. The melt's height is fixed by an assumed volume for each oxide, which the added thickness mostly repeats.", "note": "This is one small glass. Its step scatters from glass to glass by 0.6 to 1.2 V, depending on the layer, so only the mean of many is a prediction. A state's shares are as the DFT code divides it among the atoms, and another division would give other shares.", "zero_of_the_shifts": "The blank only adds HfO₂ to HfO₂, which should shift nothing, yet its vacuum step lies 0.26 ± 0.05 V from that of the stack with no layer, for an unknown cause. So the zero of these shifts is unsure by about that much, and those from the blank were mostly more negative than the measured ones.", "threshold_shift_of_all_cells_V": {"mean": -0.392, "standard_error": 0.072, "cells": 125, "mean_from_the_stack_with_no_layer": -0.116}, "r2SCAN": {"vacuum_step_hafnia_less_silica_eV": -1.7, "slab_gap_eV": 1.899, "highest_filled_state_shares": {"O": 0.94, "Si": 0.04, "Hf": 0.0, "Ca": 0.02, "V": 0.0}, "lowest_empty_state_shares": {"O": 0.27, "Si": 0.0, "Hf": 0.04, "Ca": 0.0, "V": 0.68}, "threshold_shift_V": 0.724, "largest_force_left_eV_per_angstrom": 0.196, "dopants": {"Ca": {"effective_coordination_number": 4.45, "oxygen_bond_angstrom": 2.301, "share_of_its_oxygens_on_Si": 0.3, "share_of_its_oxygens_on_Hf": 0.4}, "V": {"effective_coordination_number": 4.06, "oxygen_bond_angstrom": 1.734, "share_of_its_oxygens_on_Si": 0.04, "share_of_its_oxygens_on_Hf": 0.84}}, "Si_O_Si_bridges": 46, "oxygens_on_one_Si": 4, "O_O_bonds": 0}, "structure_from_the_learned_potentials": {"cell_angstrom": [10.5, 10.5, 30.0], "elements": "O O O O O O Si O Si Si Si O O O O O Si Si Si O O O O O O Si Si Si O O O Si O O O O Si O O O O Si O O O O Si Si O O Si Si O O Si O O O O O Si Si Si Si O O O Si O O O Si O O Hf O O Hf O Hf O O O Hf O Hf O O O O Hf O Hf Hf Hf Hf O O O O O O Hf O O O Hf O Hf O O O O Hf O O Hf Hf O O O Hf O O Hf O Hf O O O Hf Hf O O O Hf Hf O O O O Hf O O O Ca V V O O O O V O Ca O O O O O O V O O V O O V O", "tags": "1011100110110100010100100110001000010111100100001000111100111110010101012111221222212211122121112112112221111211222212122112211221112212211122211111111111111111111111111", "positions_angstrom": [[7.723, 2.637, 9.987], [5.072, 6.774, 6.704], [5.728, 5.897, 10.067], [8.031, 4.433, 11.955], [1.457, 8.264, 12.051], [7.881, 7.636, 6.366], [1.552, 8.604, 6.709], [5.909, 8.302, 11.163], [4.164, 5.517, 10.016], [4.148, 9.952, 6.541], [8.356, 0.171, 11.899], [3.418, 6.698, 10.85], [2.979, 3.093, 6.611], [3.612, 2.103, 12.61], [3.766, 5.393, 8.433], [9.77, 1.144, 8.798], [4.413, 2.364, 6.842], [5.824, 9.076, 12.599], [8.202, 1.289, 9.202], [3.932, 4.072, 10.735], [1.189, 4.68, 8.193], [5.832, 3.13, 6.534], [1.891, 0.238, 12.341], [2.469, 7.542, 7.573], [9.342, 5.638, 5.645], [1.912, 6.822, 11.494], [3.451, 0.582, 12.082], [9.357, 4.074, 6.092], [6.7, 7.83, 8.558], [0.802, 9.751, 7.572], [1.059, 6.549, 10.146], [0.252, 5.694, 9.054], [4.373, 0.968, 5.994], [9.897, 6.681, 8.053], [2.63, 5.498, 6.11], [8.042, 6.832, 10.599], [3.447, 0.871, 8.996], [8.321, 1.753, 12.316], [0.707, 9.837, 10.12], [5.962, 2.954, 12.029], [9.73, 6.219, 12.484], [7.42, 2.819, 6.814], [1.883, 1.278, 8.812], [4.148, 4.533, 13.301], [0.444, 3.66, 6.004], [4.423, 2.023, 8.431], [1.805, 4.212, 6.736], [0.62, 0.262, 8.812], [7.201, 9.926, 12.725], [3.784, 10.035, 8.134], [9.432, 7.019, 6.513], [6.34, 7.835, 6.98], [4.513, 10.041, 12.72], [9.712, 4.891, 10.007], [6.59, 7.269, 10.093], [1.977, 5.859, 12.794], [8.34, 2.939, 5.406], [7.462, 1.465, 7.747], [5.766, 8.147, 13.93], [3.799, 0.564, 10.511], [4.424, 3.428, 12.153], [8.955, 5.64, 11.249], [2.844, 5.217, 13.996], [3.541, 6.37, 7.159], [8.438, 3.956, 7.49], [7.969, 0.082, 10.283], [2.795, 9.296, 5.836], [7.508, 2.954, 11.564], [5.598, 9.187, 6.416], [9.806, 10.03, 12.26], [0.24, 7.899, 5.97], [0.808, 9.699, 11.723], [7.867, 3.016, 22.576], [4.768, 0.145, 18.629], [2.426, 6.728, 20.34], [9.908, 2.98, 19.29], [7.866, 10.017, 22.576], [4.028, 1.262, 23.073], [4.498, 7.611, 17.006], [1.363, 6.511, 24.168], [7.911, 1.264, 24.533], [10.395, 6.513, 22.774], [10.394, 3.013, 22.776], [8.051, 2.952, 20.361], [2.658, 4.762, 24.544], [1.363, 3.011, 24.169], [1.194, 8.248, 20.889], [6.301, 1.665, 20.607], [1.92, 2.481, 18.613], [7.91, 4.763, 24.531], [6.618, 3.01, 24.163], [3.89, 8.325, 20.958], [9.28, 4.762, 23.06], [2.578, 6.86, 17.116], [5.2, 4.954, 19.215], [5.984, 7.276, 15.65], [0.217, 1.261, 24.589], [3.881, 4.762, 20.952], [8.812, 1.071, 20.885], [5.471, 1.26, 24.594], [4.62, 3.228, 15.819], [7.41, 2.659, 18.508], [1.364, 10.01, 24.169], [0.216, 4.762, 24.59], [2.617, 6.515, 22.587], [1.372, 4.771, 20.364], [10.364, 5.214, 18.956], [9.148, 4.904, 20.767], [2.603, 3.232, 20.49], [10.393, 10.011, 22.777], [7.974, 7.139, 15.793], [9.393, 4.639, 17.314], [5.141, 10.011, 22.781], [6.617, 6.51, 24.162], [2.658, 1.265, 24.545], [5.47, 8.26, 24.594], [5.061, 8.548, 18.802], [9.281, 1.262, 23.061], [6.52, 9.458, 20.18], [2.616, 3.016, 22.585], [7.868, 6.515, 22.576], [7.747, 6.45, 20.503], [6.235, 5.391, 14.799], [2.658, 8.264, 24.542], [4.03, 8.261, 23.071], [1.105, 1.2, 20.646], [8.56, 8.199, 17.382], [5.47, 4.761, 24.594], [7.91, 8.263, 24.53], [8.752, 9.717, 18.928], [2.264, 9.714, 20.397], [8.82, 2.77, 17.102], [0.216, 8.26, 24.591], [5.141, 3.011, 22.781], [8.836, 6.726, 18.814], [6.618, 10.01, 24.163], [9.281, 8.261, 23.06], [3.676, 1.233, 20.857], [4.352, 3.012, 19.072], [5.982, 6.862, 19.573], [5.142, 6.51, 22.779], [4.028, 4.761, 23.072], [2.616, 10.017, 22.586], [6.714, 4.587, 20.48], [9.811, 9.378, 16.38], [2.642, 2.547, 16.362], [0.554, 1.556, 19.03], [8.11, 9.852, 20.471], [9.904, 3.361, 15.292], [3.228, 6.181, 15.247], [6.641, 8.656, 17.361], [1.074, 6.752, 18.677], [0.526, 4.58, 15.746], [10.125, 1.268, 17.479], [8.619, 5.537, 14.207], [1.486, 4.7, 17.23], [3.504, 5.883, 18.718], [0.136, 6.088, 15.292], [1.796, 8.606, 16.467], [1.255, 10.319, 18.591], [2.991, 8.409, 18.836], [0.886, 10.0, 16.777], [7.317, 2.983, 15.741], [8.755, 8.255, 21.011], [6.022, 4.076, 15.915], [1.914, 4.026, 14.682], [1.59, 0.636, 15.815], [4.964, 1.468, 19.679], [6.035, 5.008, 17.384]]}, "structure_after_r2SCAN": {"cell_angstrom": [10.5, 10.5, 30.0], "elements": "O O O O O O Si O Si Si Si O O O O O Si Si Si O O O O O O Si Si Si O O O Si O O O O Si O O O O Si O O O O Si Si O O Si Si O O Si O O O O O Si Si Si Si O O O Si O O O Si O O Hf O O Hf O Hf O O O Hf O Hf O O O O Hf O Hf Hf Hf Hf O O O O O O Hf O O O Hf O Hf O O O O Hf O O Hf Hf O O O Hf O O Hf O Hf O O O Hf Hf O O O Hf Hf O O O O Hf O O O Ca V V O O O O V O Ca O O O O O O V O O V O O V O", "tags": "1011100110110100010100100110001000010111100100001000111100111110010101012111221222212211122121112112112221111211222212122112211221112212211122211111111111111111111111111", "positions_angstrom": [[7.736, 2.644, 9.96], [5.072, 6.774, 6.704], [5.744, 5.882, 10.072], [8.012, 4.42, 11.907], [1.473, 8.243, 12.044], [7.881, 7.636, 6.366], [1.552, 8.604, 6.709], [5.925, 8.329, 11.119], [4.181, 5.491, 10.006], [4.148, 9.952, 6.541], [8.389, 0.177, 11.892], [3.427, 6.674, 10.824], [2.979, 3.093, 6.611], [3.654, 2.069, 12.661], [3.766, 5.393, 8.433], [9.77, 1.144, 8.798], [4.413, 2.364, 6.842], [5.873, 9.064, 12.569], [8.202, 1.289, 9.202], [3.959, 4.019, 10.693], [1.189, 4.68, 8.193], [5.832, 3.13, 6.534], [1.923, 0.223, 12.346], [2.469, 7.542, 7.573], [9.342, 5.638, 5.645], [1.924, 6.799, 11.479], [3.485, 0.549, 12.076], [9.357, 4.074, 6.092], [6.7, 7.83, 8.558], [0.802, 9.751, 7.572], [1.06, 6.544, 10.14], [0.252, 5.694, 9.054], [4.373, 0.968, 5.994], [9.897, 6.681, 8.053], [2.63, 5.498, 6.11], [8.05, 6.842, 10.607], [3.447, 0.871, 8.996], [8.383, 1.767, 12.291], [0.728, 9.843, 10.126], [5.983, 2.851, 11.983], [9.806, 6.122, 12.422], [7.42, 2.819, 6.814], [1.883, 1.278, 8.812], [4.292, 4.55, 13.202], [0.444, 3.66, 6.004], [4.423, 2.023, 8.431], [1.805, 4.212, 6.736], [0.62, 0.262, 8.812], [7.213, 9.968, 12.717], [3.784, 10.035, 8.134], [9.432, 7.019, 6.513], [6.34, 7.835, 6.98], [4.536, 10.002, 12.724], [9.697, 4.874, 9.968], [6.596, 7.262, 10.083], [2.037, 5.812, 12.756], [8.34, 2.939, 5.406], [7.462, 1.465, 7.747], [5.902, 8.068, 13.839], [3.825, 0.582, 10.514], [4.47, 3.386, 12.106], [8.953, 5.627, 11.207], [2.986, 5.211, 13.916], [3.541, 6.37, 7.159], [8.438, 3.956, 7.49], [7.981, 0.086, 10.287], [2.795, 9.296, 5.836], [7.525, 2.931, 11.529], [5.598, 9.187, 6.416], [9.832, 10.024, 12.264], [0.24, 7.899, 5.97], [0.831, 9.682, 11.722], [8.552, 2.609, 22.367], [5.553, -0.194, 18.367], [2.988, 6.325, 20.31], [10.605, 2.61, 19.199], [8.552, 9.61, 22.368], [4.713, 0.855, 22.865], [4.937, 7.348, 16.844], [2.048, 6.104, 23.96], [8.596, 0.857, 24.325], [11.08, 6.106, 22.566], [11.079, 2.606, 22.568], [8.7, 2.545, 20.131], [3.343, 4.355, 24.336], [2.048, 2.604, 23.96], [1.846, 7.934, 20.826], [7.0, 1.285, 20.392], [2.537, 2.187, 18.2], [8.595, 4.357, 24.323], [7.303, 2.604, 23.954], [4.511, 7.898, 20.69], [9.966, 4.355, 22.852], [2.982, 6.695, 17.104], [5.75, 4.654, 19.146], [6.375, 7.13, 15.472], [0.902, 0.855, 24.38], [4.505, 4.359, 20.785], [9.501, 0.646, 20.652], [6.156, 0.854, 24.386], [4.882, 2.884, 15.596], [8.129, 2.213, 18.254], [2.049, 9.604, 23.96], [0.901, 4.356, 24.382], [3.302, 6.108, 22.379], [2.033, 4.325, 20.164], [11.025, 4.839, 18.782], [9.807, 4.531, 20.58], [3.232, 2.753, 20.252], [11.078, 9.604, 22.569], [8.359, 6.859, 15.496], [9.989, 4.1, 17.163], [5.826, 9.605, 22.573], [7.302, 6.104, 23.954], [3.343, 0.858, 24.337], [6.155, 7.854, 24.385], [5.58, 8.169, 18.689], [9.966, 0.855, 22.853], [7.14, 9.075, 20.034], [3.301, 2.609, 22.377], [8.553, 6.108, 22.367], [8.42, 6.073, 20.264], [6.404, 5.206, 14.742], [3.343, 7.857, 24.334], [4.715, 7.854, 22.863], [1.898, 1.005, 20.367], [9.078, 7.819, 17.085], [6.155, 4.354, 24.385], [8.595, 7.856, 24.322], [9.305, 9.262, 18.673], [2.805, 9.418, 20.194], [9.227, 2.365, 16.64], [0.901, 7.853, 24.382], [5.826, 2.604, 22.573], [9.428, 6.295, 18.511], [7.303, 9.603, 23.955], [9.966, 7.854, 22.852], [4.396, 0.758, 20.638], [4.975, 2.635, 18.951], [6.632, 6.498, 19.409], [5.827, 6.104, 22.571], [4.713, 4.354, 22.864], [3.301, 9.611, 22.378], [7.387, 4.196, 20.202], [9.931, 9.366, 16.047], [2.886, 2.007, 15.573], [1.191, 1.312, 18.716], [8.747, 9.448, 20.248], [10.244, 3.186, 14.949], [3.353, 6.19, 15.132], [7.169, 8.233, 17.228], [1.636, 6.463, 18.787], [0.774, 4.418, 15.674], [10.776, 1.115, 17.084], [8.844, 5.115, 14.076], [1.896, 4.708, 17.088], [4.134, 5.806, 18.666], [0.295, 5.859, 15.164], [1.511, 8.031, 16.668], [1.512, 10.018, 18.452], [3.523, 8.436, 18.555], [1.04, 9.68, 16.614], [7.645, 2.788, 15.404], [9.425, 7.854, 20.782], [6.268, 3.768, 15.718], [2.182, 3.932, 14.583], [2.079, -0.09, 15.557], [5.657, 1.082, 19.456], [6.412, 4.451, 17.269]]}, "run_times": ["melt and quench of 2 cells with the learned potential PET-MAD, 64 runs (169 atoms): 3,159 to 12,857 s each on 4 vCPUs (AMD EPYC, Intel Xeon).", "r²SCAN relaxation, 128 runs (169 atoms): 112 to 1,063 s each on 16 vCPUs (AMD EPYC, Intel Xeon).", "HSE06 single point, 4 runs (169 atoms): 953 to 1,256 s each on 16 vCPUs (AMD EPYC, Intel Xeon)."]}